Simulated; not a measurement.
{"formula": "BaCdScF7", "space_group": "Cmcm", "property": "orbital make-up of the electronic states", "method": {"name": "r²SCAN, with Löwdin's projections of the states", "program": "our DFT code", "known_error": "In our tests on 61 crystals, our DFT code and VASP agreed within 0.05 eV on a centre and 1 point on a share nine times in ten, but another choice of orbitals often changes a share by 10 to 60% of itself, and typically moves a centre by 0.1 eV, or by 0.3 for an early metal's d and 0.7 for a metal's p."}, "notes": ["Our DFT code projects the states on free atoms' orbitals, made orthogonal by Löwdin's method, and our own script averages over energy, so counts and shares are approximate.", "A shell's centre is the mean energy of the middle 80% of its filled states, over all its element's atoms, and its marks are the means around their 10% and 90% points. Its count includes its share of the bonds, so a formally empty shell has one too.", "What a shell has below the lowest energy that is counted, as in the 2s bands of N, O and F, is left out, so its count can be short.", "In our tests against measurement (in arXiv:1505.05245 and arXiv:2007.11150), r²SCAN put the d states of Zn and Cd 1.6 to 3.2 eV too high.", "Energies are from the valence-band top, and states are counted down to −12 eV, or −17 for Ba 5p and Cd 4d. A shell may have gaps between its marks, so its centre is a mean and needn't be a level. Weight in a distant band can pull a mark far out, and the centre too.", "The shares of the highest filled and the lowest empty state are means over any states that are degenerate with them. Those within 0.3 eV can differ, since a flatter band nearby can outweigh that state.", "The empty d shell of Ba is projected on for the shares, and not for the counts.", "The d shells of Ba and Sc are wide enough to take in part of the neighbours' states, so their weight in the filled states can be too high.", "These states are calculated without spin–orbit coupling, which would split Ba 5p.", "The remaining notes are on the crystal's structure and ground state.", "The gap of a halide in r²SCAN is typically 25 to 35% too narrow, by our tests."], "caution": "Some of these results are doubtful; see the notes after them.", "structure": {"cell": {"a": 5.432, "b": 13.318, "c": 7.601}, "sites": [["Ba", "4c", 0, 0.2963, 0.25], ["Cd", "4a", 0, 0, 0], ["Sc", "4c", 0, 0.6087, 0.25], ["F", "4c", 0, 0.7602, 0.25], ["F", "8g", 0.2397, 0.481, 0.25], ["F", "16h", 0.2499, 0.3643, 0.553]], "relaxed_in": "r²SCAN", "starting_structure": "a guess, made by putting other elements into another crystal's structure, and relaxing or resizing it with learned potentials"}, "values": {"filled_shells": {"Ba 5p": {"electrons_per_atom": 6.0, "centre_eV": -8.6, "lower_mark_eV": -8.7, "upper_mark_eV": -7.6}, "Cd 4d": {"electrons_per_atom": 10.0, "centre_eV": -4.8, "lower_mark_eV": -5.2, "upper_mark_eV": -2.4}, "Sc 3d": {"electrons_per_atom": 1.0, "centre_eV": -2.33, "lower_mark_eV": -3.7, "upper_mark_eV": -1.3}, "F 2p": {"electrons_per_atom": 5.7, "centre_eV": -1.66, "lower_mark_eV": -3.3, "upper_mark_eV": -0.5}}, "shares_within_0.3_eV_of_the_valence_band_top_percent": {"F 2p": 95, "Cd 4d": 3, "the rest": 1}, "shares_within_0.3_eV_of_the_conduction_band_bottom_percent": {"F 2p": 9, "Sc 3d": 8, "Ba 5d": 2, "the rest": 81}, "shares_of_the_highest_filled_state_percent": {"F 2p": 95, "Cd 4d": 4}, "shares_of_the_lowest_empty_state_percent": {"F 2p": 7, "Sc 3d": 6, "Ba 5d": 2, "the rest": 85}}, "ground_state": {"method": "r²SCAN", "program": "our DFT code", "energy_above_hull_meV_per_atom": 3, "magnetic_order": "none"}, "notes_on_the_results": {"notes": ["The highest energy at which Ba 5p holds most of the states is −8.35 eV, and the next band begins 3.05 eV above that.", "The rest of the states lies in shells that aren't named, such as most elements' outer s, or in no orbital, as between the atoms. At the conduction-band bottom it is so large that the named shells are a poor description. Most metals' empty p shells aren't projected on, so their neighbours' counts and shares take in part of that weight."]}, "run_times": {"this_property": ["Our DFT code, r²SCAN single point with density of states, 2 runs (20 atoms, 100 k-points, 968-point k-mesh for the density of states): 28 to 48 s each on 16 vCPUs (Intel Xeon).", "Of these, the runs added for the analysis of the shells (methods run: r²SCAN) used 7.5 vCPU-minutes.", "Of these, the runs added for the analysis of the band edges (methods run: r²SCAN) used 13 vCPU-minutes.", "A calculation may also rest on runs that weren't added for it."]}}